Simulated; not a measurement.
{"formula": "MgCo3Ga2", "space_group": "P4/mmm", "property": "relaxed structure and formation energy", "method": {"name": "r²SCAN", "program": "dft", "known_error": "On magnetic metals in our tests, it missed measured formation enthalpies by 0.08 eV per atom and volumes by 2% on average. Its competing phases and elements may have used any of our builds. Put on one zero, their energies agreed within 0.13 meV per atom in nine of ten, but about one magnetic run in fifty ended in another state."}, "notes": ["A learned potential took the relaxation's first steps, and DFT finished it. No distortion of lower symmetry was looked for, except any that an order of spins or orbitals brings, so the crystal may be unstable against one.", "The hull is built from a list of measured and predicted phases of these elements, in the same method. Most of those were relaxed by a learned potential and then loosely by DFT, which in a few left the potential's cell as it was.", "In our tests the cohesive energies of 22 transition metals missed by 0.4 eV per atom on average, and a compound carries its elements' errors in proportion.", "The states at the Fermi level are averaged over about 0.1 eV.", "A label such as Co1 counts that element's sites, in the structure's order.", "The formation energy is relative to hcp Mg, ferromagnetic fcc Co (lower in r²SCAN than its usual form) and α-Ga.", "Our list of phases has no other structure of this formula, so none was compared.", "r²SCAN puts the magnetic metals Cr, Fe and Co too low in energy beside many of their compounds, so one that has been made can seem unstable, most of all where that element is among its competing phases. In our tests, the formation energies of CoSb, Co₂P, Zr₂Co, HfCo₂, FeGe, FeSi and Cr₃Si lay about 0.1 to 0.2 eV per atom above measured ones, but those of Pt's alloys with Cr or Fe (CrPt₃, FePt, FePt₃ and Fe₃Pt) lay about as far below.", "r²SCAN can give a metal moments that are too large, or that the real one lacks, and can choose the wrong order."], "caution": "Some of these results are doubtful; see the notes after them.", "values": {"formation_energy_eV_per_atom": -0.063, "energy_above_hull_meV_per_atom": 102, "cohesive_energy_eV_per_atom": 3.66, "band_gap_eV": 0.0, "states_at_fermi_level_per_eV_per_atom": 0.37, "unenhanced_sommerfeld_coefficient_mJ_per_K2_per_mol_of_atoms": 0.87, "density_g_per_cm3": 7.55, "volume_Å3_per_atom": 12.48, "magnetic_order": "antiferromagnetic", "kind_of_order_is_decided_in_this_method": true, "net_moment_μB_per_formula_unit": 0.0, "dimensions_of_bonding": 3, "is_polar": false, "nearest_neighbours_Å": {"Co–Ga": 2.44, "Mg–Co": 2.64}, "neighbours": {"Mg": "8 Co at 2.64 Å, 2 Ga at 2.91 Å and 4 Mg at 2.94 Å", "Co1": "8 Ga at 2.52 Å and 6 Co (2 at 2.71 and 4 at 2.94 Å)", "Co2": "4 Ga at 2.44 Å, 4 Mg at 2.64 Å and 5 Co (1 at 2.71 and 4 at 2.94 Å)", "Ga": "8 Co (4 at 2.44 and 4 at 2.52 Å), 1 Ga at 2.85 Å and 1 Mg at 2.91 Å"}, "lowest_mixture_of_other_formulas": [{"formula": "CoGa", "space_group": "Pm-3m", "share_of_atoms": 0.5, "formation_energy_eV_per_atom": -0.189, "structure_is_from": "the Materials Project"}, {"formula": "Mg2Co3Ga", "space_group": "R-3m", "share_of_atoms": 0.5, "formation_energy_eV_per_atom": -0.141, "structure_is_from": "our own calculations"}], "energy_above_that_mixture_meV_per_atom": 102}, "structure": {"cell": {"a": 2.938, "c": 8.676}, "sites": [["Mg", "1a", 0, 0, 0], ["Co", "1d", 0.5, 0.5, 0.5], ["Co", "2h", 0.5, 0.5, 0.1876], ["Ga", "2g", 0, 0, 0.3359]], "relaxed_in": "r²SCAN", "before_relaxation": {"source": "a calculated one from the Alexandria database", "space_group": "P4/mmm", "cell": {"a": 2.922, "c": 8.781}, "sites": [["Mg", "1a", 0, 0, 0], ["Co", "1d", 0.5, 0.5, 0.5], ["Co", "2h", 0.5, 0.5, 0.1862], ["Ga", "2g", 0, 0, 0.335]]}}, "notes_on_the_results": {"notes": ["The relaxed crystal is itself among the listed phases, one from Alexandria.", "In its magnetic order, a distortion strains the crystal by up to 2.2%, which is averaged out in the structure that is given."]}, "run_times": {"relaxation_and_ground_state": ["The learned potential PET-OMat, first guess at the structure, which DFT may not use (6 atoms): 9 s on 4 vCPUs (Intel Xeon).", "r²SCAN single point, 13 runs: from 7 s (6 atoms, 588 k-points, light settings) to 34 s (12 atoms, 400 k-points, spin-polarised, light settings) on 4 vCPUs (AMD EPYC), summing to 3.8 min.", "r²SCAN single point, 7 runs (spin-polarised): from 10 s (12 atoms, 300 k-points, light settings) to 33 s (24 atoms, 200 k-points, light settings) on 16 vCPUs (AMD EPYC), summing to 2.0 min.", "r²SCAN relaxation, 2 runs (6 atoms, 486 k-points, spin-polarised, 6 steps): 27 to 28 s each on 4 vCPUs (AMD EPYC).", "r²SCAN relaxation (12 atoms, 320 k-points, spin-polarised, 6 steps): 19 s on 16 vCPUs (AMD EPYC).", "r²SCAN single point with band energies (12 atoms, 576 k-points, bands at 254 k-points, spin-polarised): 31 s on 16 vCPUs (AMD EPYC).", "Together these used 65 vCPU-minutes."]}}